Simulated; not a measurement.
{"conductor": "TaP (TaAs type)", "space_group": "I4_1md (109)", "shape": "a free-standing wire along [100]", "atoms_in_the_bare_cut's_repeat": "Ta12P12", "nominal_diameter_nm_at_r²SCAN's_lattice": 1.2, "series": ["The wires of TaP (TaAs type) along [100]", "Conductors' bare wires of about 1.25 nm in diameter"], "about": "The ballistic conductance counts the channels that are open along the current, with the atoms at rest. It's the most that this perfect periodic structure could pass, with ideal contacts, and isn't a resistivity: a real line conducts far less once it's longer than a mean free path, and roughness can scatter its surface's states most.", "method": "Plane-wave PAW DFT in VASP, in r²SCAN, PBEsol and RPBE, at 450 eV, with the datasets P and Ta_pv, about 11 Å of vacuum and no dipole correction. The structure is r²SCAN's, and in PBEsol and RPBE it's scaled evenly to that method's own bulk volume, without being relaxed again. The self-consistent run, which gives the work function, has a Gaussian smearing of 0.06 eV, and k-points that span 60 Å or more. In its fixed potential we took the bands and their slopes at 72 k-points in r²SCAN, on a mesh that is 3 times as fine near the Fermi level. Our own script then continued each level linearly across its cell of that mesh, found the chemical potential at 300 K, and averaged the number of open channels over the electrons' energies. The bulk's values are calculated likewise, along the same direction, with our tests' finer mesh and shorter step, which may still leave them a few per cent too high. The nominal diameter and cross-section are those of a cylinder that holds the conductor's atoms at the bulk's mean volume for an atom. The excess energy is at 0 K, over as much of the bulk crystal as its atoms make. 1 fΩ m² is 10⁻¹⁵ Ω m², and one quantum is 77.5 µS.", "structure_found_by": "Of the round cuts of about this diameter through the crystal, we took the one that breaks the fewest bonds for its girth and keeps near the formula, by a count of bonds and not by DFT. It keeps r²SCAN's bulk lattice along its axis, in the shortest repeat. PBEsol relaxed all its atoms, both as cut and from a shaken start with no symmetry. The shaken one ended no lower, to within 8 meV, so r²SCAN then relaxed the other. Longer repeats and other packings weren't searched, so it needn't be the lowest form, and a real wire might reconstruct or break up. r²SCAN's relaxation has 0.1 eV of smearing, and k-points that span 40 Å or more. With those it also tried a start with parallel moments and one with mixed signs. The cell is 0.098 eV lower with moments, so it was relaxed again with them. r²SCAN's final run at that structure had a largest moment of 0.40 μB and a conductance along [100] of 0.262 per fΩ m². It started from the relaxation's moments on the atoms, which needn't restart the relaxation's state. Another start ended 28 meV lower, with a largest moment of 0.63 μB and a conductance along [100] of 0.314 per fΩ m². On k-points that span 150 Å, a new start gained 3.9 meV at best. We then relaxed it once more, from that other start, with those k-points and the final run's smearing, and with each stage taking the last one's density. It then lay 8 meV below the first of those two states. The results are all at this last structure, where the other methods start from its moments, and take a start from larger ones only if it ends over 3 meV lower. Another magnetic order may be lower still.", "tests": "Our sums gave free electrons' exact conductance within 1% in one, two and three dimensions, but they can miscount at a node or a small gap, usually upwards, unless the mesh there is very fine. Several metals' bulk conductances are within about 1% of those that a second code, our DFT code, gave by another method, and CoSi's and CuAl2's within 3%. A finer mesh moved most tested bulks' by at most about 1%. In six wires, of Cu, Ru, Mo, NiAl, CoSi and NbAs, a cutoff of 600 eV, 5 Å more vacuum or denser k-points in the self-consistent run moved r²SCAN's conductance by at most 1.3%, its excess energy by 0.2% and its work function by 0.09 eV (2%). Two other settings matter more. ", "lab_check": "The conductance hasn't been checked against measurements. The work functions missed our check, on 24 clean faces of ten elements, in films of 1.5 nm or more, against Derry, Kern and Worth's recommended values (as arXiv:1902.07811 quotes them). On average r²SCAN's were 0.28 eV (5.9%) off, PBEsol's 0.20 eV (4.2%) and RPBE's 0.41 eV (8.7%), mostly too low, where our mark was 5%. Their changes between faces were 38 to 43% off, against a mark of 35%, though about 89% had the right sign.", "doubts": ["Some of these results are doubtful; see the notes after them."], "results": {"r²SCAN": {"ballistic_conductance_along": {"[100]": {"in_quanta_of_2e2_over_h": 4.51, "per_area_of_the_cross_section_per_fOhm_m2": 0.307, "the_bulk's_per_fOhm_m2": 0.0484, "over_the_bulk's": 6.36, "quanta_with_the_chemical_potential_shifted_by_eV": {"-0.2": 3.43, "-0.1": 4.14, "+0.1": 4.49, "+0.2": 5.22}, "percent_in_the_up_spin": 48, "conductivity_over_the_bulk's_if_all_states_had_one_lifetime": 3.7}}, "density_of_states_at_the_chemical_potential_per_eV_and_atom_of_the_conductor": 0.352, "the_bulk's_density_of_states": 0.0328, "work_function_eV": 4.47, "excess_energy_eV_per_atom": 0.864, "excess_energy_per_nominal_surface_J_m2": 2.64, "moments_in_the_atoms'_spheres_muB": {"least": -0.38, "most": 0.68, "sum": 0.41}}, "PBEsol": {"lengths_scaled_by": 0.994, "ballistic_conductance_along": {"[100]": {"in_quanta_of_2e2_over_h": 6.44, "per_area_of_the_cross_section_per_fOhm_m2": 0.444, "the_bulk's_per_fOhm_m2": 0.0482, "over_the_bulk's": 9.22, "quanta_with_the_chemical_potential_shifted_by_eV": {"-0.2": 4.03, "-0.1": 5.67, "+0.1": 5.75, "+0.2": 6.1}, "percent_in_the_up_spin": 58, "conductivity_over_the_bulk's_if_all_states_had_one_lifetime": 4.28}}, "density_of_states_at_the_chemical_potential_per_eV_and_atom_of_the_conductor": 0.6, "the_bulk's_density_of_states": 0.0335, "work_function_eV": 4.39, "excess_energy_eV_per_atom": 0.914, "excess_energy_per_nominal_surface_J_m2": 2.83, "moments_in_the_atoms'_spheres_muB": {"least": -0.04, "most": 0.19, "sum": 0.46}, "another_state_of_the_spins": {"from": "the relaxation's own state, so the values above are from larger starting moments", "the_cell's_energy_over_the_state_above_eV": 0.021, "moments_muB": {"least": -0.01, "most": 0.16, "sum": 0.17}, "check": "With k-points that span 150 Å, starting from larger moments lowered the cell by 20.93 meV at best, perhaps in another state. That is over 3 meV, so the lower state is taken.", "conductance_per_area_per_fOhm_m2": {"[100]": 0.43}}}, "RPBE": {"lengths_scaled_by": 1.0073, "ballistic_conductance_along": {"[100]": {"in_quanta_of_2e2_over_h": 5.14, "per_area_of_the_cross_section_per_fOhm_m2": 0.345, "the_bulk's_per_fOhm_m2": 0.0478, "over_the_bulk's": 7.22, "quanta_with_the_chemical_potential_shifted_by_eV": {"-0.2": 3.88, "-0.1": 4.78, "+0.1": 5.05, "+0.2": 4.99}, "percent_in_the_up_spin": 54, "conductivity_over_the_bulk's_if_all_states_had_one_lifetime": 3.53}}, "density_of_states_at_the_chemical_potential_per_eV_and_atom_of_the_conductor": 0.503, "the_bulk's_density_of_states": 0.036, "work_function_eV": 4.28, "excess_energy_eV_per_atom": 0.764, "excess_energy_per_nominal_surface_J_m2": 2.31, "moments_in_the_atoms'_spheres_muB": {"least": -0.3, "most": 0.29, "sum": 0.04}, "another_state_of_the_spins": {"from": "the relaxation's own state, so the values above are from larger starting moments", "the_cell's_energy_over_the_state_above_eV": 0.004, "moments_muB": {"least": -0.29, "most": 0.29, "sum": 0.01}, "check": "With k-points that span 150 Å, starting from larger moments lowered the cell by 3.84 meV at best, perhaps in another state. That is over 3 meV, so the lower state is taken.", "conductance_per_area_per_fOhm_m2": {"[100]": 0.342}}}, "PBEsol+SOC": {"no_result": "It's magnetic in PBEsol, and we added spin–orbit coupling only where there are no moments."}}, "agreement_on_the_conductance_per_area": {"[100]": {"range_across_methods_as_percent_of_their_mean": 37, "it_is": "above the bulk's in every method"}}, "inside_the_wire": {"about": "In r²SCAN. The shares of the conductance along [100] weigh each state by its projections on the atoms' spheres, which favour d orbitals.", "a_bond_joins_atoms_of_the_ideal_cut_within_A": 3.03, "percent_of_the_bulk's_bonds_lost": 18, "mean_change_in_a_bond's_length_percent": -0.8, "widest_distance_across_between_nuclei_A": 11.6, "percent_of_atoms_that_lost_a_bond": 50, "percent_of_the_conductance_on_those": 65}, "structure_in_r²SCAN": {"repeat_A": [[3.3248, 0.0, 0.0]], "currents'_directions": {"[100]": [1.0, 0.0, 0.0]}, "atoms_A": [["P", 1.662, 6.515, 10.821], ["Ta", 1.662, 4.825, 8.888], ["Ta", 0.0, 4.882, 11.785], ["P", 0.0, 6.485, 7.96], ["P", 1.662, 3.208, 10.872], ["Ta", 1.662, 8.119, 8.937], ["Ta", 0.0, 8.201, 11.751], ["P", 0.0, 2.999, 7.943], ["P", 1.662, 4.887, 13.677], ["Ta", 1.662, 6.594, 6.046], ["P", 1.662, 9.877, 10.788], ["Ta", 1.662, 1.573, 9.136], ["P", 1.662, 8.175, 13.703], ["Ta", 1.662, 3.719, 6.259], ["Ta", 0.0, 1.525, 11.797], ["P", 0.0, 9.793, 8.068], ["Ta", 0.0, 6.519, 14.442], ["P", 0.0, 4.923, 4.912], ["Ta", 0.0, 3.269, 14.469], ["P", 0.0, 8.285, 5.055], ["P", 1.662, 1.615, 13.753], ["Ta", 1.662, 9.62, 6.297], ["P", 1.662, -0.15, 10.746], ["Ta", 1.662, 11.34, 8.841]], "their_moments_muB": [0.0, -0.02, -0.01, 0.0, 0.01, 0.04, 0.07, 0.01, 0.0, 0.0, -0.01, -0.24, -0.02, 0.01, -0.02, 0.0, 0.41, 0.0, -0.38, 0.02, 0.03, -0.18, 0.01, 0.68]}, "notes_on_the_results": {"doubts": ["In RPBE the structure from r²SCAN's first relaxation is over 10 meV lower than this one, and has a conductance that differs by over a tenth. So any agreement between the methods rests on this structure.", "It has moments in r²SCAN, unlike the bulk in these runs. r²SCAN tends to overestimate a metal's moments, so they may be too large or spurious.", "The methods differ by over half on the largest moment, which is part of their spread.", "In r²SCAN two starts ended in different states of the spins, and this is the lowest that we found.", "In PBEsol and RPBE two starts ended in different states of the spins. "]}, "run_times": ["r²SCAN relaxation of a bulk crystal, in VASP, 2 runs (4 atoms): 54 to 181 s each on 16 vCPUs (AMD EPYC, Intel Xeon).", "r²SCAN bands of a bulk crystal, in VASP (4 atoms): 4,726 s on 32 vCPUs (Intel Xeon).", "PBEsol relaxation of a bulk crystal, in VASP, 2 runs (4 atoms): 17 to 97 s each on 16 vCPUs (AMD EPYC).", "PBEsol bands of a bulk crystal, in VASP (4 atoms): 1,688 s on 32 vCPUs (Intel Xeon).", "RPBE relaxation of a bulk crystal, in VASP, 2 runs (4 atoms): 16 to 93 s each on 16 vCPUs (AMD EPYC, Intel Xeon).", "RPBE bands of a bulk crystal, in VASP (4 atoms): 1,651 s on 32 vCPUs (Intel Xeon).", "PBEsol bands with spin–orbit coupling of a bulk crystal, in VASP (4 atoms): 15,539 s on 32 vCPUs (Intel Xeon).", "PBEsol relaxation of a wire, in VASP, 2 runs (24 atoms): 693 to 795 s each on 32 vCPUs (AMD EPYC).", "r²SCAN relaxation of a wire, in VASP, 2 runs (24 atoms): 729 to 1,289 s each on 32 vCPUs (AMD EPYC, Intel Xeon).", "r²SCAN single point of a wire, in VASP, 8 runs (24 atoms): 950 to 3,780 s each on 32 vCPUs (AMD EPYC, Intel Xeon).", "r²SCAN relaxation of a wire, in VASP, which ended unfinished (24 atoms): 1,536 s on 32 vCPUs (Intel Xeon).", "r²SCAN bands of a wire, in VASP, 2 runs (24 atoms): 3,532 to 4,357 s each on 32 vCPUs (AMD EPYC, Intel Xeon).", "r²SCAN single point of a bulk crystal, in VASP (4 atoms): 159 s on 16 vCPUs (Intel Xeon).", "PBEsol bands of a wire, in VASP, 3 runs (24 atoms): 1,675 to 2,673 s each on 32 vCPUs (AMD EPYC, Intel Xeon).", "PBEsol single point of a wire, in VASP, 5 runs (24 atoms): 385 to 1,060 s each on 32 vCPUs (AMD EPYC, Intel Xeon).", "PBEsol single point of a bulk crystal, in VASP (4 atoms): 210 s on 16 vCPUs (AMD EPYC).", "RPBE bands of a wire, in VASP, 3 runs (24 atoms): 2,087 to 2,854 s each on 32 vCPUs (AMD EPYC, Intel Xeon).", "RPBE single point of a wire, in VASP, 5 runs (24 atoms): 254 to 1,399 s each on 32 vCPUs (AMD EPYC, Intel Xeon).", "RPBE single point of a bulk crystal, in VASP (4 atoms): 115 s on 16 vCPUs (Intel Xeon).", "r²SCAN relaxation and then bands of a wire, in VASP (24 atoms): 7,430 s on 32 vCPUs (Intel Xeon)."]}